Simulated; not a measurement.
{"formula": "RbLiMo3O10", "space_group": "Pnma", "property": "barrier to an ion's migration", "of": {"ion": "Li", "charge": 1, "mechanism": "interstitial", "path": "the easiest that leads in all three directions"}, "method": {"name": "r²SCAN in a supercell, on paths from nudged elastic bands in the learned potential PET-MAD", "program": "The DFT code, with UPET 0.3.1 and ASE 3.30 for the paths", "known_error": "For insulators' own interstitials we have compared only four barriers with measurements, and plain r²SCAN was 0.2 to 0.4 eV too low for F in three fluorites, and 0.06 for Ag in AgBr."}, "notes": ["The barrier is the least energy, above the lowest form of one isolated interstitial, at which the hops that were found join into one network in three directions. The energy to make the interstitial, its binding to other defects, and zero-point motion are left out.", "The supercell has 120 atoms and repeats every 11.5 Å, with the crystal's lattice held. The interstitial is made by adding Li⁺, against a uniform background charge, so no polaron goes with it.", "The potential's own figures, the hops' lengths and the size corrections come from structures that the learned potential PET-MAD relaxed and DFT didn't. The potential was trained on r²SCAN, and has no notion of charge.", "Each energy has its own size correction, for the strain between the defect and its periodic copies, which the potential finds in a cell of 240 atoms.", "The search follows a limited number of forms and hops, and can miss a lower path.", "Fixed settings of the search for hops, unless a run says otherwise: BFGS relaxes the defect's forms to 0.015 eV/Å or for 150 steps, whichever comes first. Each hop is first relaxed halfway along, in up to 5 of the roomiest ways past the atoms in between. Only hops that may bear on a barrier, and a few more, get a band, by one of those ways. Another way gets one only if its middle lies below that band's top, so a lower way can be missed. A band starts with 5 to 9 images between its ends, and has springs of 1 eV/Å² and the improved tangent. FIRE moves it to 0.3 eV/Å or for 25 steps, and then, with its top image climbing and looser limits for the others, to 0.04 eV/Å or for 80 steps. A band that passes a resting place is split there. A top image that hasn't settled is then moved on its own, by BFGS. A hop is given up if its ends relax to other places, if over 0.12 eV/Å is left on its top image, or if an atom jumps over 2.2 Å between images. In a larger cell BFGS relaxes each form and saddle to 0.01 eV/Å or for 110 steps, with a saddle kept from moving along its unstable mode, or along its band if none is found. It counts as lost there if its fastest atom's distance to one of its 4 nearest neighbours changes by over 0.3 Å. Any band still running 120 minutes into the search is stopped, and so is any relaxation at 180 minutes.", "Fixed settings of the denser bands in PET-MAD: up to 12 hops that still have no saddle, and may decide the easiest path or the barrier that was asked for, get such bands from two starts, and keep the lower. Those have 7 to 35 images between their ends, whatever number the run has set, and springs of 5 eV/Å². FIRE moves them whole for up to 250 steps, and only then do their top images climb, by BFGS. They are given up 220 minutes into the search, and in this potential the search's other two limits on time are 180 minutes longer than usual.", "Fixed settings of DFT's correction of a hop: it takes up to 10 quasi-Newton steps, which start from the potential's force constants and move no atom over 0.2 Å. They end once the next is predicted to change the energy by under 0.02 eV, or 0.06 after the last that is allowed, and that change is added. A saddle whose first forces reach 0.15 eV/Å (rms) is also tested by a step off it, if any step is left.", "The remaining notes are on the crystal's structure and ground state.", "In a wide-gap oxide of Ti, V, Nb, Ta, Mo or W, the gap in r²SCAN is typically 0 to 15% below the measured edge of absorption, by our tests."], "structure": {"cell": {"a": 8.643, "b": 7.542, "c": 13.705}, "sites": [["Rb", "4c", 0.0966, 0.25, 0.0979], ["Li", "4c", 0.0605, 0.25, 0.8489], ["Mo", "4c", 0.1745, 0.25, 0.5993], ["Mo", "8d", 0.1318, 0.0016, 0.3977], ["O", "4c", 0.1299, 0.25, 0.4339], ["O", "4c", 0.1558, 0.25, 0.7236], ["O", "4c", 0.372, 0.25, 0.5766], ["O", "4c", 0.418, 0.25, 0.9111], ["O", "8d", 0.1008, 0.0323, 0.2765], ["O", "8d", 0.1142, 0.0132, 0.5657], ["O", "8d", 0.1723, 0.0428, 0.9087]], "relaxed_in": "r²SCAN", "starting_structure": "a measured one from the Crystallography Open Database"}, "values": {"barrier_in_all_three_directions_eV": 0.92, "hops_calculated_in_DFT": [{"between": "form A and form C", "atoms_move_by_Å": [3.5, 1.29], "saddle_above_the_lowest_form_eV": 0.92}, {"between": "form A and form B", "atoms_move_in_step": false, "atoms_move_by_Å": [3.58, 1.29, 0.92], "saddle_above_the_lowest_form_eV": 0.94}, {"between": "form C and form C", "length_Å": 4.32, "direction": "along a", "saddle_above_the_lowest_form_eV": 0.95}, {"between": "form C and form C", "atoms_move_in_step": false, "atoms_move_by_Å": [3.14, 2.02], "saddle_above_the_lowest_form_eV": 1.03}], "energy_above_the_lowest_form_eV": {"form A": 0.0, "form B": 0.02}, "neighbours_of_the_ion_that_moves_farthest": {"at_the_limiting_saddle": "3 O at 1.75 to 2.04 Å, 1 more O at 2.06 Å and 2 Mo at 2.43 to 2.84 Å", "nearest_other_atom_there": "O at 2.65 Å", "nearest_O_there_had_they_not_moved": "1.49 to 2.06 Å"}, "size_correction_in_the_barrier_eV": -0.01, "by_the_learned_potential_alone": {"barrier_in_all_three_directions_eV": 0.9, "energies_along_the_limiting_hop_without_size_correction_eV": [0.01, 0.14, 0.6, 0.79, 0.87, 0.92, 0.59, 0.39, 0.28], "limiting_hop_bows_by_Å": 0.9}}, "ground_state": {"method": "r²SCAN", "program": "dft", "energy_above_hull_meV_per_atom": 0, "magnetic_order": "none"}, "notes_on_the_results": {"notes": ["As the potential relaxes it, without DFT, the interstitial can rest in several forms. Form A is a pair of Li atoms 2.43 Å apart, in place of one on a site of Li. Form B, which is 0.05 eV higher, is a pair of Li atoms 2.98 Å apart, in place of one on a site of Li. Form C, which is 0.28 eV higher, is at (0.11, 0.75, 0.25), with 6 O at 2.03 to 2.19 Å, 4 Mo at 2.74 to 3.08 Å and 1 Li at 2.43 Å. Form D, which is 0.33 eV higher, is at (0.40, 0.25, 0.06), with 4 O at 1.89 to 2.00 Å. Form E, which is 0.44 eV higher, is a pair of Li atoms 3.08 Å apart, in place of one on a site of Li. Form F is 0.76 eV higher.", "For the lowest interstitial, the other form and 1 of the other saddles, DFT's energy is that of a structure which the potential relaxed and DFT didn't, since DFT's forces on it were already small. The path also needs 3 other kinds of hop, with lower saddles, which this calculation left to the potential.", "On the potential's interstitial and saddle, r²SCAN found forces of 0.07 eV/Å (rms). Relaxing the saddle in r²SCAN moved atoms by up to 0.09 Å. That took 1 step for the saddle.", "Of 32 candidate hops, the potential has a finished band for 27. The search dropped 3 of the 32 beforehand, for lying over about 5 eV halfway or for sliding to another resting place. With no correction for the cell's size, it has the limiting hop's top at 0.92 eV. The lowest hops that this calculation left to the potential are one from form A to form B, of 1.38 Å, with its top at 0.12 eV; one from form E to form E, in which 3 atoms move together, by 1.42, 0.93 and 0.93 Å, at 0.56 eV; one from form A to form E, of 2.20 Å, at 0.57 eV. Those with no finished band include one from form B to form F, in which 2 atoms move, by 3.04 and 0.92 Å, whose roughly relaxed middle lies at 0.94 eV.", "The easiest path, which crosses the crystal along b, takes 0.51 eV, by a calculation that rests partly on structures which only the potential relaxed.", "In the supercell the potential has 0.57 eV for the saddle that limits its own easiest path, and on the same structures, with no atom moved, a second potential, PET-OMat, has 0.63 eV."]}, "run_times": {"this_property": ["The learned potential PET-MAD, relaxations and nudged elastic bands for an interstitial's hops, then single points of the smaller cell in PET-OMat (121 atoms, at least 27 paths, minima and saddles relaxed again with 241 atoms): 3.8 h on 16 vCPUs (Intel Xeon).", "The learned potential PET-MAD, finite-difference Hessian to precondition DFT's steps, 6 runs (121 atoms): 1.7 to 3.0 min each on 4 vCPUs, summing to 15 min.", "r²SCAN single point, 9 runs (121 atoms, 1 k-point, charged cell): 16 to 37 s each on 16 vCPUs, summing to 3.5 min.", "Together these used 62 vCPU-hours."]}}